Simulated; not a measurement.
{"formula": "Cs2PbBr3F", "space_group": "Immm", "property": "electric field gradients and quadrupole couplings", "method": {"name": "r²SCAN+rVV10", "program": "dft", "known_error": "In our tests on 74 crystals, 83 quadrupole couplings of various elements lay typically 10% from the measured ones, and within 25% four times in five, though small ones can be far off."}, "notes": ["The gradients are for atoms at rest. Vzz is the tensor's principal value of largest size. A coupling is the size of eQVzz/h, for the isotope's tabulated quadrupole moment Q (Stone, IAEA, INDC(NDS)-0833, 2021). A site's number counts its element's sites in the structure's order.", "Spin–orbit coupling is left out, which can move the gradients at and beside Pb. In our tests it moved some heavy elements' by next to nothing, and Bi's in Bi₂Se₃ by over half.", "We haven't compared a gradient at Pb with measurement, so the known error doesn't cover it.", "The remaining notes are on the crystal's structure and ground state.", "Without spin–orbit coupling, the gap in r²SCAN+rVV10 of a halide of Tl or Pb is typically about 10% too narrow.", "With spin–orbit coupling a gap in r²SCAN+rVV10 is usually too narrow, so it needn't be nearer the real one than the gap without."], "structure": {"cell": {"a": 4.744, "b": 5.906, "c": 18.714}, "sites": [["Cs", "4i", 0, 0, 0.3539], ["Pb", "2a", 0, 0, 0], ["Br", "2d", 0.5, 0, 0.5], ["Br", "4i", 0, 0, 0.1636], ["F", "2b", 0, 0.5, 0.5]], "relaxed_in": "r²SCAN+rVV10", "starting_structure": "a calculated one from the Alexandria database"}, "values": {"sites": {"Cs": {"Vzz_1e21_V_per_m2": 2.68, "asymmetry": 0.57, "isotope": "133Cs", "quadrupole_coupling_size_MHz": 0.222, "highest_NQR_line_MHz": 0.046}, "Pb": {"Vzz_1e21_V_per_m2": -4.22, "asymmetry": 0.56}, "Br1": {"Vzz_1e21_V_per_m2": 15.2, "asymmetry": 0.12, "Vzz_axis": "along b (towards a neighbouring Pb)", "isotope": "79Br", "quadrupole_coupling_size_MHz": 113, "highest_NQR_line_MHz": 56.8}, "Br2": {"Vzz_1e21_V_per_m2": 7.85, "asymmetry": 0.52, "Vzz_axis": "along c (towards a neighbouring Pb)", "isotope": "79Br", "quadrupole_coupling_size_MHz": 58.6, "highest_NQR_line_MHz": 30.6}, "F": {"Vzz_1e21_V_per_m2": 5.51, "asymmetry": 0.09}}}, "ground_state": {"method": "r²SCAN+rVV10", "program": "dft", "energy_above_hull_meV_per_atom": 63, "magnetic_order": "none"}, "notes_on_the_results": {"notes": ["By Löwdin's projections, Br1's p orbital along the axis of Vzz holds 1.67 electrons, and the two across it 1.84 each on average; Br2's p orbital along the axis of Vzz holds 1.75 electrons, and the two across it 1.85 each on average. These counts move charge from anions to cations, so they compare only between sites with like neighbours, and to about 0.03 electron. In our tests an imbalance of under 0.2 electron followed the gradient poorly."]}, "run_times": {"this_property": ["r²SCAN+rVV10 single point with electric field gradients (7 atoms, 200 k-points): 14 s on 4 vCPUs (Intel Xeon).", "r²SCAN+rVV10 single point (7 atoms, 200 k-points): 19 s on 4 vCPUs (Intel Xeon).", "Together these used 2.2 vCPU-minutes."]}}